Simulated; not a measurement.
{"material": "amorphous Al₀.₆Si₀.₄O₁.₇ on monolayer MoS₂", "family": "amorphous insulators on monolayer channels", "design": {"channel": "MoS2", "host": "Al", "guest": "Si", "share": 0.4, "nitrogen": 0}, "what": "one cell of amorphous Al₀.₆Si₀.₄O₁.₇", "formula": "Al26O73Si17", "method": "Quenched from the melt with the learned potential PET-MAD, which also gave the vibrations, and relaxed with its cell in r²SCAN (our DFT code). The gap with vibrations is from one snapshot, so its difference from the gap at rest is noisy. A gap is at Γ. It passes over one filled level for every 20 anions, and up to as many empty ones that are spread over fewer than ten atoms. The optical permittivity is from r²SCAN in VASP.", "check_against_measurements": {"summary": "This method failed its check, against 20 barriers for holes by photoemission on MoS₂ and WS₂ of one or more layers. A change of insulator was 1.31 eV off (root mean square), where 0.5 was allowed and predicting no change gives 1.28. The values were 1.0 eV off, and the worst, one each of TiO₂ and ZnO, 2.5 eV. Three changes of channel on silica were 0.95 eV off, against 0.57. Six conduction edges by internal photoemission were from 0.4 eV too low to 1.4 eV too high. These figures are from before hydrogen was tethered to the anions in the melt. The channel's gap, which the barrier for electrons subtracts, is unchecked, as are the density, the permittivity and the bonds.", "properties": {}}, "caveats": ["By our own rule, a cell is partly crystallised if its cations' strongest Bragg peak is over half a perfect crystal's. Glassy ones have 0.15 to 0.4 of it, and some lie between.", "The hybrid's gaps of these glasses can miss those of real films by about 2 eV either way. Silica's is 9.9 eV against a measured 8.9 (Afanas'ev and Stesmans, 2000)."], "quench_ps": 13.8, "partly_crystallised": false, "density_g_cm3": 2.575, "optical_permittivity_zz": 2.414, "gap_ev": {"r2scan": 4.845, "hse06": 5.95, "dielectric_dependent_pbe0": 8.392, "dielectric_dependent_pbe0_with_vibrations": 8.117}, "cations": {"Al": {"anions_around": 4.308, "median_bond_angstrom": 1.793}, "Si": {"anions_around": 4.0, "median_bond_angstrom": 1.623}}, "largest_force_left_ev_angstrom": 0.033, "structure_from_learned_potential": {"lattice_angstrom": [[11.563, 0.0, 0.0], [0.0, 11.563, 0.0], [0.0, 0.0, 11.563]], "sites_fractional": [["Al", 0.6254, 0.2949, 0.4038], ["O", 0.3918, 0.9923, 0.9697], ["O", 0.834, 0.5646, 0.902], ["O", 0.1908, 0.1742, 0.5629], ["O", 0.4323, 0.663, 0.7722], ["O", 0.3456, 0.7974, 0.3872], ["Al", 0.1132, 0.9834, 0.7766], ["Al", 0.0209, 0.4577, 0.3714], ["O", 0.1075, 0.3573, 0.4388], ["Si", 0.7969, 0.4572, 0.2553], ["O", 0.3252, 0.3269, 0.4904], ["O", 0.8597, 0.3227, 0.9198], ["Si", 0.3102, 0.043, 0.0885], ["Si", 0.2907, 0.705, 0.127], ["O", 0.5118, 0.417, 0.4181], ["O", 0.6292, 0.3045, 0.018], ["O", 0.5826, 0.8856, 0.0774], ["Si", 0.0926, 0.9368, 0.1833], ["O", 0.7083, 0.1689, 0.4107], ["O", 0.1663, 0.9639, 0.6176], ["Al", 0.3925, 0.4472, 0.1468], ["Al", 0.1412, 0.4457, 0.7802], ["O", 0.9127, 0.9327, 0.5274], ["O", 0.1573, 0.9274, 0.3112], ["Al", 0.8617, 0.4385, 0.8291], ["Al", 0.5247, 0.8012, 0.2505], ["O", 0.922, 0.4016, 0.2757], ["O", 0.8156, 0.9517, 0.094], ["O", 0.1385, 0.7642, 0.4651], ["O", 0.1938, 0.5736, 0.8569], ["O", 0.7452, 0.8877, 0.6915], ["O", 0.2333, 0.7413, 0.0078], ["O", 0.3888, 0.043, 0.202], ["O", 0.7652, 0.4368, 0.7012], ["Al", 0.6826, 0.8092, 0.8066], ["Si", 0.4268, 0.7095, 0.6412], ["O", 0.2005, 0.9577, 0.0946], ["O", 0.8054, 0.1224, 0.6276], ["O", 0.968, 0.9888, 0.769], ["Al", 0.9427, 0.7031, 0.2163], ["Al", 0.0185, 0.6819, 0.4278], ["O", 0.7017, 0.3899, 0.3236], ["Si", 0.4034, 0.3344, 0.3795], ["O", 0.9161, 0.7755, 0.3614], ["O", 0.9936, 0.4797, 0.743], ["O", 0.8495, 0.6942, 0.096], ["Si", 0.5379, 0.9553, 0.9665], ["Al", 0.2541, 0.4935, 0.9707], ["O", 0.597, 0.0797, 0.9541], ["O", 0.6368, 0.2604, 0.7899], ["Al", 0.7305, 0.8306, 0.0925], ["Al", 0.5314, 0.5658, 0.4549], ["Al", 0.6522, 0.892, 0.57], ["Si", 0.9886, 0.5884, 0.6462], ["O", 0.6387, 0.281, 0.5706], ["Al", 0.7336, 0.5865, 0.642], ["O", 0.9935, 0.5506, 0.5064], ["O", 0.5147, 0.9248, 0.3586], ["Si", 0.8703, 0.6862, 0.9557], ["Al", 0.421, 0.8797, 0.4836], ["Al", 0.868, 0.9886, 0.6631], ["O", 0.2909, 0.5589, 0.1064], ["Al", 0.1729, 0.8042, 0.6327], ["O", 0.8402, 0.9935, 0.3123], ["O", 0.6568, 0.6669, 0.7477], ["O", 0.7641, 0.7829, 0.9326], ["O", 0.5372, 0.4757, 0.1545], ["O", 0.6066, 0.0345, 0.5597], ["O", 0.4166, 0.7507, 0.1555], ["O", 0.8214, 0.1743, 0.1426], ["O", 0.0968, 0.6714, 0.663], ["O", 0.4273, 0.6044, 0.5528], ["O", 0.5571, 0.8798, 0.8508], ["O", 0.4091, 0.2076, 0.8717], ["O", 0.9981, 0.7172, 0.9174], ["O", 0.3662, 0.0556, 0.6828], ["Si", 0.8522, 0.8967, 0.41], ["O", 0.3653, 0.3911, 0.006], ["Si", 0.6972, 0.1406, 0.5456], ["Si", 0.6433, 0.3551, 0.6936], ["Si", 0.2157, 0.8057, 0.3491], ["O", 0.2706, 0.1726, 0.0629], ["O", 0.0087, 0.0481, 0.177], ["O", 0.0321, 0.5994, 0.3004], ["Si", 0.2675, 0.0591, 0.5841], ["O", 0.5467, 0.6729, 0.3484], ["O", 0.7285, 0.8298, 0.4497], ["O", 0.6779, 0.5925, 0.5017], ["O", 0.3403, 0.3753, 0.2649], ["O", 0.8003, 0.5939, 0.2906], ["O", 0.6816, 0.7827, 0.2311], ["O", 0.1799, 0.3664, 0.9062], ["O", 0.2098, 0.7176, 0.2407], ["O", 0.5519, 0.4593, 0.7019], ["Al", 0.2893, 0.2653, 0.9508], ["Al", 0.7915, 0.2821, 0.045], ["O", 0.1998, 0.0857, 0.8446], ["O", 0.3234, 0.7999, 0.6124], ["Si", 0.1947, 0.3131, 0.5375], ["O", 0.5928, 0.52, 0.9401], ["Al", 0.561, 0.2149, 0.908], ["O", 0.7593, 0.4364, 0.1128], ["Al", 0.1445, 0.7247, 0.8888], ["Al", 0.3469, 0.0712, 0.8298], ["Si", 0.8668, 0.0462, 0.1796], ["Al", 0.5492, 0.572, 0.8055], ["O", 0.8675, 0.6514, 0.6536], ["O", 0.1873, 0.3852, 0.6556], ["O", 0.0241, 0.8189, 0.1622], ["O", 0.524, 0.8101, 0.5845], ["Al", 0.4419, 0.06, 0.34], ["O", 0.1667, 0.8376, 0.7896], ["O", 0.3479, 0.0217, 0.4688], ["Si", 0.6239, 0.4448, 0.0522], ["Al", 0.7006, 0.6927, 0.3592], ["O", 0.4817, 0.2134, 0.3627]]}, "structure_after_r2scan": {"lattice_angstrom": [[12.056, 0.014, -0.168], [0.014, 11.243, 0.031], [-0.168, 0.031, 11.168]], "sites_fractional": [["Al", 0.5911, 0.2954, 0.3912], ["O", 0.3889, 0.9923, 0.9672], ["O", 0.838, 0.5565, 0.906], ["O", 0.2189, 0.1941, 0.5714], ["O", 0.4182, 0.6142, 0.798], ["O", 0.3476, 0.8158, 0.4419], ["Al", 0.1042, 0.009, 0.7544], ["Al", 0.0163, 0.4519, 0.3684], ["O", 0.1069, 0.3451, 0.4199], ["Si", 0.7897, 0.435, 0.2725], ["O", 0.3172, 0.3645, 0.4715], ["O", 0.8614, 0.3076, 0.9248], ["Si", 0.3153, 0.0657, 0.0832], ["Si", 0.3006, 0.731, 0.1143], ["O", 0.506, 0.4323, 0.4055], ["O", 0.634, 0.2825, 0.0159], ["O", 0.5896, 0.9078, 0.1002], ["Si", 0.1101, 0.9561, 0.1961], ["O", 0.6117, 0.1315, 0.3901], ["O", 0.1753, 0.9741, 0.5983], ["Al", 0.405, 0.4743, 0.1202], ["Al", 0.1402, 0.4706, 0.768], ["O", 0.9146, 0.9013, 0.5532], ["O", 0.1909, 0.941, 0.3158], ["Al", 0.8654, 0.4275, 0.8325], ["Al", 0.5336, 0.8154, 0.2391], ["O", 0.916, 0.394, 0.2769], ["O", 0.8371, 0.9381, 0.113], ["O", 0.1482, 0.7684, 0.4605], ["O", 0.1837, 0.6075, 0.8382], ["O", 0.7373, 0.8776, 0.719], ["O", 0.2212, 0.7795, 0.008], ["O", 0.401, 0.0553, 0.1916], ["O", 0.7669, 0.4173, 0.6971], ["Al", 0.6761, 0.7887, 0.8334], ["Si", 0.407, 0.6947, 0.6604], ["O", 0.1964, 0.0027, 0.0963], ["O", 0.7723, 0.0843, 0.5842], ["O", 0.9649, 0.039, 0.7521], ["Al", 0.9782, 0.7115, 0.2238], ["Al", 0.0309, 0.6763, 0.4517], ["O", 0.7124, 0.3434, 0.3392], ["Si", 0.3888, 0.3682, 0.3562], ["O", 0.9232, 0.7658, 0.3698], ["O", 0.99, 0.4789, 0.7476], ["O", 0.8852, 0.6621, 0.1177], ["Si", 0.5253, 0.9413, 0.9743], ["Al", 0.3107, 0.5438, 0.9028], ["O", 0.5913, 0.0535, 0.9265], ["O", 0.654, 0.2302, 0.7813], ["Al", 0.7289, 0.8423, 0.105], ["Al", 0.5149, 0.5796, 0.4586], ["Al", 0.6471, 0.8569, 0.5934], ["Si", 0.9619, 0.5802, 0.6402], ["O", 0.6255, 0.2602, 0.5585], ["Al", 0.7185, 0.5702, 0.6498], ["O", 0.9683, 0.5299, 0.5028], ["O", 0.5142, 0.9276, 0.3502], ["Si", 0.8764, 0.674, 0.9745], ["Al", 0.4492, 0.912, 0.4936], ["Al", 0.8572, 0.9835, 0.6691], ["O", 0.3265, 0.5955, 0.0591], ["Al", 0.1633, 0.8095, 0.6266], ["O", 0.8396, 0.9893, 0.3376], ["O", 0.644, 0.653, 0.7573], ["O", 0.7623, 0.7676, 0.9627], ["O", 0.5435, 0.4566, 0.1613], ["O", 0.5771, 0.9959, 0.5675], ["O", 0.4202, 0.7884, 0.1378], ["O", 0.8231, 0.1645, 0.1583], ["O", 0.0547, 0.683, 0.6221], ["O", 0.4169, 0.5917, 0.5651], ["O", 0.5461, 0.8342, 0.8818], ["O", 0.4233, 0.2083, 0.8516], ["O", 0.9871, 0.7253, 0.9202], ["O", 0.3724, 0.0324, 0.6783], ["Si", 0.8528, 0.8776, 0.4284], ["O", 0.4057, 0.4221, 0.9695], ["Si", 0.6533, 0.1102, 0.5284], ["Si", 0.6516, 0.333, 0.6871], ["Si", 0.2384, 0.8124, 0.3611], ["O", 0.2972, 0.2012, 0.0429], ["O", 0.0121, 0.0533, 0.2111], ["O", 0.0491, 0.5986, 0.3123], ["Si", 0.28, 0.0661, 0.5733], ["O", 0.5368, 0.6833, 0.345], ["O", 0.7284, 0.8163, 0.4645], ["O", 0.6546, 0.595, 0.5118], ["O", 0.332, 0.4276, 0.2411], ["O", 0.7727, 0.5681, 0.3138], ["O", 0.6845, 0.7733, 0.2337], ["O", 0.2284, 0.3982, 0.8694], ["O", 0.2472, 0.7219, 0.2476], ["O", 0.5632, 0.4386, 0.7032], ["Al", 0.3245, 0.2959, 0.9277], ["Al", 0.7942, 0.2699, 0.0516], ["O", 0.2055, 0.0937, 0.8265], ["O", 0.295, 0.7623, 0.672], ["Si", 0.1985, 0.3308, 0.5249], ["O", 0.6161, 0.5108, 0.9488], ["Al", 0.568, 0.1984, 0.896], ["O", 0.7555, 0.4154, 0.1236], ["Al", 0.1259, 0.7475, 0.8923], ["Al", 0.3455, 0.0717, 0.8235], ["Si", 0.877, 0.0403, 0.2036], ["Al", 0.5508, 0.5458, 0.8163], ["O", 0.845, 0.6385, 0.6586], ["O", 0.1752, 0.4212, 0.6311], ["O", 0.0534, 0.8293, 0.1726], ["O", 0.5068, 0.7967, 0.612], ["Al", 0.4634, 0.0798, 0.33], ["O", 0.1228, 0.8531, 0.776], ["O", 0.3675, 0.0506, 0.4606], ["Si", 0.6283, 0.4239, 0.0604], ["Al", 0.6886, 0.6803, 0.3648], ["O", 0.4535, 0.2435, 0.3298]]}, "run_times": ["r²SCAN and HSE06 on the channel in our DFT code, 2 runs (3 to 12 atoms): 8 to 30 s each on 16 vCPUs (AMD EPYC, Intel Xeon).", "melt, quench and vibrations of the glass with PET-MAD, 6 runs (116 atoms): 2,317 to 2,415 s each on 4 vCPUs (AMD EPYC).", "r²SCAN relaxation of the glass in our DFT code, 6 runs (116 atoms): 118 to 211 s each on 16 vCPUs (AMD EPYC, Intel Xeon).", "levels of the glass in our DFT code, once with HSE06 and twice with dielectric-dependent PBE0, 6 runs (116 atoms): 167 to 314 s each on 16 vCPUs (AMD EPYC, Intel Xeon).", "melt and quench of the film with PET-MAD, 16 runs (147 atoms): 955 to 2,383 s each on 4 vCPUs (AMD EPYC, Intel Xeon).", "relaxation of the sheet on the film with PET-MAD and D3, 16 runs (183 atoms): 192 to 834 s each on 4 vCPUs (AMD EPYC, Intel Xeon).", "r²SCAN+rVV10 relaxation of the stack in our DFT code, 16 runs (183 atoms): 45 to 253 s each on 16 vCPUs (AMD EPYC, Intel Xeon)."]}